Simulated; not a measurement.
{"formula": "VOF", "space_group": "P2_1", "property": "piezoelectric response", "method": {"name": "r²SCAN+U (U = 1 eV on V), from the Berry phases and stresses of strained cells, the Born charges and the vibrations at Γ, at 0 K, with those charges from Berry phases, and with the electronic permittivity in HSE06, in its magnetic order", "program": "dft", "known_error": "In our tests of r²SCAN on three crystals like wurtzite, d₃₃ was 2 to 20% from the measured one, and a soft crystal's coefficients, or those whose electrons' and atoms' parts largely cancel, can be much further off; none of those tests was on a magnet."}, "notes": ["Perturbation theory here doesn't take r²SCAN with spin, so the electronic permittivity, on which k² and g rest in part, is HSE06's. In our tests HSE06's electronic permittivity was 5% below the measured one in MnO, and 7 to 25% below PBEsol+U's in four oxides.", "The coefficients are the independent ones of one domain, in Voigt's notation, with x along a and y in the plane of a and b. e is for a held strain, and d for a free crystal. Both change sign in the inverted crystal.", "The remaining notes are on the crystal's structure and ground state.", "In our tests on oxides, the gap in r²SCAN with a U missed measured ones by 0.5 eV on average, and was about as often too wide as too narrow.", "r²SCAN+U can choose the wrong magnetic order, or give one to a crystal that really has none."], "caution": "Some of these results are doubtful; see the notes after them.", "values": {"largest_longitudinal_e_C_per_m2": 0.61, "largest_longitudinal_d_pC_per_N": 4.4, "largest_shear_d_pC_per_N": 11.4, "size_of_hydrostatic_d_pC_per_N": 0.1, "largest_longitudinal_g_mV_m_per_N": 36.0, "largest_thickness_coupling_k2_percent": 1.0, "largest_shear_thickness_coupling_k2_percent": 6.4, "largest_clamped_film_e31f_C_per_m2": 0.82, "largest_harvesting_figure_GPa": 5.7, "e_C_per_m2": {"e14": -0.05, "e16": -0.04, "e21": 0.01, "e22": -0.08, "e23": 0.08, "e25": -0.02, "e34": -0.8, "e36": -0.1}, "d_pC_per_N": {"d14": -0.7, "d16": -0.3, "d21": 0.5, "d22": -1.0, "d23": 0.4, "d25": -0.3, "d34": -11.4, "d36": -1.0}, "elastic_constants_GPa": {"C11": 204, "C12": 145, "C13": 127, "C22": 209, "C23": 129, "C33": 330, "C44": 70.3, "C55": 72.0, "C66": 130, "C15": 1.4, "C25": 1.1, "C35": 0.2, "C46": -2.9}}, "structure": {"cell": {"a": 4.623, "b": 4.637, "c": 9.231, "beta": 90.21}, "sites": [["V", "2a", 0.211, 0, 0.0835], ["V", "2a", 0.2208, 0.9912, 0.7487], ["V", "2a", 0.2803, 0.0522, 0.4168], ["O", "2a", 0.0555, 0.1975, 0.9158], ["O", "2a", 0.0651, 0.2054, 0.2517], ["O", "2a", 0.435, 0.8427, 0.583], ["F", "2a", 0.0409, 0.2314, 0.5831], ["F", "2a", 0.4417, 0.7894, 0.9167], ["F", "2a", 0.4627, 0.8174, 0.2492]], "relaxed_in": "r²SCAN+U (U = 1 eV on V)", "starting_structure": "a calculated one from the Alexandria database"}, "ground_state": {"method": "r²SCAN+U", "program": "dft", "energy_above_hull_meV_per_atom": 6, "magnetic_order": "ferromagnetic"}, "notes_on_the_results": {"notes": ["The longitudinal e is largest in size along (x, y, z) = (0.09, 0.59, 0.80), at −0.61 C/m². Of that, −0.30 comes from the electrons with the atoms held, and −0.31 from the atoms' shifts.", "A plate's most nearly longitudinal thickness vibration has a coupling k² of up to 1.0%, with the plate's normal along (x, y, z) = (0.09, 0.68, 0.73). Along it, the static permittivity with the cell held is 13.1, and the stiffness against stretching is 274 GPa. A shear thickness vibration's k² is up to 6.4%, with the normal along (x, y, z) = (0.07, 0.00, 1.00). Its motion is along (x, y, z) = (0.00, 1.00, 0.00), with an e of 0.80 C/m² in size and a stiffness at zero field of 70.2 GPa. The static permittivity along that normal is 15.1.", "In a film that its substrate holds in the plane, the transverse coefficient e₃₁,f, which is the charge on its faces for a stretch in the plane, is up to 0.82 C/m² in size, with the film's normal along (x, y, z) = (0.06, 0.66, 0.75). With that normal, e₃₁,f is +0.82 C/m² for a stretch along (x, y, z) = (−0.07, 0.75, −0.66), against +0.36 for one across that. Of the +0.82, +0.46 comes from the electrons with the atoms held, and +0.36 from the atoms' shifts. The harvesting figure e₃₁,f²/ε is up to 5.7 GPa, with the normal along (x, y, z) = (0.05, 0.69, 0.73), where the film's relative permittivity is 13.2.", "In size, the largest longitudinal d is 4.4 pC/N, along (x, y, z) = (0.07, 0.60, 0.79). The largest voltage coefficient g of a plate with electrodes on its faces, which is d over the free crystal's permittivity, both along its normal, is 36.0 mV m/N, along (x, y, z) = (0.06, 0.67, 0.74). The largest shear coefficient of any cut is 11.4 pC/N in size, with the field along (x, y, z) = (0.08, 0.00, 1.00), and the shear in a plane that contains the field. The hydrostatic coefficient, which is the polarisation that an equal pressure on all sides gives, is 0.1 pC/N in size. For a field along the polar axis, in whichever sense gives the larger result, the least of the three principal strain coefficients is −0.6 pC/N. That is no further from zero than its error of 0.8 pC/N, so its sign isn't settled.", "For comparison, the crystal was relaxed again and calculated wholly in PBEsol, with a U of 2.4 eV on V. Its volume there is 0.5% smaller. Its gap on the k-mesh is then 0.73 eV. That gives a largest longitudinal e of 0.42 C/m² and d of 3.1 pC/N. That relaxation, and any run in PBEsol with phonons or Berry phases, count in this record's times, but not in its values.", "The remaining notes are on the crystal's structure and ground state.", "The crystal lies 6 meV per atom above another structure of this formula, one from our own calculations in space group Pmn2_1."]}, "run_times": {"this_property": ["r²SCAN+U finite-difference Γ-point phonons with their ground state (18 atoms, 120 k-points, spin-polarised): 35 min on 16 vCPUs (Intel Xeon).", "r²SCAN+U single point with Berry-phase polarisation, 64 runs (18 atoms, spin-polarised): from 20 s (256 k-points) to 4.0 min (500 k-points) on 16 vCPUs, summing to 84 min.", "HSE06 single point (18 atoms, 48 k-points, spin-polarised): 4.5 min on 16 vCPUs (Intel Xeon).", "HSE06 DFPT permittivity and Born charges with their ground state (18 atoms, 48 k-points, further k-points of its own for the field's response, spin-polarised): 13 min on 32 vCPUs (Intel Xeon).", "PBEsol+U single point, 4 runs (18 atoms, spin-polarised): from 17 s (24 k-points, light settings) to 36 s (48 k-points) on 4 vCPUs (Intel Xeon), summing to 1.8 min.", "PBEsol+U single point, 2 runs (18 atoms, spin-polarised): 19 s (180 k-points) and 44 s (192 k-points) on 16 vCPUs (Intel Xeon).", "PBEsol+U search for the lowest filling of the orbitals, 2 runs (18 atoms, 18 k-points, spin-polarised, light settings): 21 to 91 s each on 4 vCPUs (Intel Xeon).", "PBEsol+U relaxation (18 atoms, 100 k-points, spin-polarised, 5 steps): 33 s on 16 vCPUs (Intel Xeon).", "PBEsol+U single point with band energies, 3 runs (18 atoms, 180 k-points, spin-polarised): from 24 s (bands at 157 k-points) to 31 s (bands at 35 k-points) on 16 vCPUs, summing to 86 s.", "PBEsol+U DFPT Γ-point phonons, permittivity and Born charges with their ground state (18 atoms, 180 k-points, further k-points of its own for the field's response, spin-polarised): 5.4 min on 16 vCPUs (Intel Xeon).", "PBEsol+U single point with Berry-phase polarisation, 9 runs (18 atoms, 500 k-points, spin-polarised): 25 s to 1.7 min each on 16 vCPUs, summing to 10 min.", "Together these used 45 vCPU-hours."]}}